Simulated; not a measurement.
{"formula": "Cr2AlC", "space_group": "P6_3/mmc", "property": "sound speeds, the Debye temperature, and rough estimates of the thermal conductivity", "method": {"name": "Christoffel's equation for sound, starting from the crystal as relaxed in revTPSS", "program": "VASP 6.6.1", "in_general": "The elastic constants, from strained cells in the ground state's own method, give the speeds and the Debye temperature. Cahill's model gives the conductivity of a glass, and Slack's formula a rough one for the crystal, with no scattering calculated and the anharmonicity guessed from Poisson's ratio. In our test on 51 measured crystals, with r²SCAN's elastic constants, Slack's was typically off by a factor of 2.6, either way. The ground state's own program gives the stresses. Our own scripts fit the elastic constants to them, and apply the published formulas."}, "values": {"longitudinal_sound_speed_of_a_polycrystal_in_km/s": null, "shear_sound_speed_of_a_polycrystal_in_km/s": null, "Debye_mean_of_the_sound_speeds_in_km/s": null, "highest_sound_speed_in_any_direction_in_km/s": null, "lowest_sound_speed_in_any_direction_in_km/s": null, "acoustic_impedance_of_a_polycrystal_in_MRayl": null, "Debye_temperature_from_the_elastic_constants_in_K": null, "least_lattice_thermal_conductivity_at_300_K_by_Cahill's_model_in_W/(m_K)": null, "lattice_thermal_conductivity_at_300_K_by_Slack's_formula_in_W/(m_K)": null}, "structure": {"cell": {"a": 2.824, "c": 12.673}, "sites": [["Cr", "4f", "1/3", "2/3", 0.5851], ["Al", "2c", "1/3", "2/3", 0.25], ["C", "2a", 0, 0, 0]], "relaxed_in": "revTPSS", "starting_structure": "a calculated one from the Materials Project"}, "notes_on_the_results": {"notes": ["Sound, from the elastic constants by VASP's revTPSS: not settled, since a strained cell's calculation failed."]}, "run_times": {"this_calculation": ["The learned potential PET-OMat, finite-difference Hessian to precondition DFT's relaxation (16 atoms): 9 s on 4 vCPUs (Intel Xeon).", "VASP, revTPSS relaxation in a fixed cell for the elastic constants, unfinished (16 atoms, 1,200 k-points, spin-polarised): 5.0 h on 32 vCPUs (AMD EPYC).", "Together these used 160 vCPU-hours."]}}